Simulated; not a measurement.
{"formula": "V2MoZn", "space_group": "P4/mmm", "property": "optical response and colour of a metal", "method": {"name": "r²SCAN", "program": "dft", "known_error": "In our tests on 21 metals, its reflectance near 633 nm missed the measured one by 4 percentage points in the median, but by 19 to 28 in copper, TiN and AuAl₂, and in an earlier test by 38 in VN."}, "notes": ["The spectrum is that of independent particles, without local fields or spin–orbit coupling. The free electrons' damping isn't calculated, but taken as 0.1 eV. The transitions between bands are smeared by 0.1 eV, and their lifetimes, which would smooth peaks and dips, are left out.", "A reflectance is a flat surface's at normal incidence, and the colour is that of its mirror reflection in daylight. They and ε are means over polarisations. The film is free-standing and has that mean ε, and the sunlight is AM1.5G. The sphere is far smaller than the wavelength, and a value for a range is a mean over photon energy.", "These are the figures of the magnetic order that is given, and can change much with that order. The plasma energy and colour can be far off if the moments are false.", "The lowest plasmon is taken as the first energy at which ε₁ rises through zero with an ε₂ under 2, or under 5 if that zero is sharp. The strongest peak of energy loss can lie far higher. Over 8 eV ε₁ often grazes zero, so the plasmon can be many eV wide, and another zero could have counted. Its energy hasn't been tested against measurement.", "The remaining notes are on the crystal's structure and ground state.", "r²SCAN can give a metal moments that are too large, or that the real one lacks, and can choose the wrong order."], "values": {"unscreened_plasma_energy_of_free_electrons_eV": 2.91, "least_unscreened_plasma_energy_over_polarisations_eV": 2.6, "polarisation_of_plasmon_and_onset": "across c", "lowest_plasmon_eV": 14.13, "interband_onset_eV": null, "reflectance_percent": {"450 nm": 55, "550 nm": 62, "633 nm": 62, "650 nm": 62}, "permittivity_at_633_nm": {"ε1": 2.5, "ε2": 37}, "interband_ε2": {"0.5 eV": 33, "0.75 eV": 37, "1 eV": 61, "1.25 eV": 53, "1.5 eV": 42, "2 eV": 36, "3 eV": 22, "5 eV": 11}, "colour_CIELAB": {"L*": 82, "a*": 0, "b*": 5, "C*": 5}, "sunlight_absorbed_by_an_opaque_piece_percent": 39, "daylight_through_a_10_nm_film_percent": 14, "width_of_hyperbolic_range_eV": 0.0, "absorption_of_a_small_sphere_in_water_um2_per_um3": {"400 to 700 nm": 9.9, "700 to 1350 nm": 2.8}, "mean_interband_ε2_from_800_to_2500_nm": 46}, "structure": {"cell": {"a": 3.108, "c": 5.861}, "sites": [["V", "2g", 0, 0, 0.2417], ["Mo", "1c", 0.5, 0.5, 0], ["Zn", "1d", 0.5, 0.5, 0.5]], "relaxed_in": "r²SCAN", "starting_structure": "a calculated one from the Alexandria database"}, "ground_state": {"method": "r²SCAN", "program": "dft", "energy_above_hull_meV_per_atom": 67, "magnetic_order": "antiferromagnetic"}, "notes_on_the_results": {"notes": ["The free electrons' plasma energy is 2.91 eV (3.0 across c and 2.6 along c). The plasmon is given for light polarised across c, where the crystal conducts best. That polarisation's ε₁ first rises through zero at 0.34 eV, but with an ε₂ of 65 that is too damped to count as a plasmon. The lowest zero that is sharp, or has little loss, is the plasmon at 14.13 eV.", "Up to 8 eV, the mean ε₂ of the transitions between bands has a local peak of 64 at 1.1 eV. For light polarised across c, the ε₂ of the transitions between bands is already over 1 at 0.3 eV, the lowest energy that is looked at, so no onset is given. A clear window, in which it stays under 1 just above the plasmon, is looked for only where the plasmon lies under 5 eV.", "At 633 nm, depending on the polarisation, it reflects 61% across c and 64% along c, a contrast of 3 points.", "The absorption of a small sphere of it in water has no strong, clear peak between 0.5 and 5 eV, but rises to 47 μm² per μm³ by 5 eV. The sphere's plasmon needs ε₁ near −3.5 and a small ε₂.", "From 2.39 eV to 3.49 eV, ε₁ is negative for one polarisation and positive for another, and that is the widest of several such stretches. But to count as hyperbolic it has to be larger in size than ε₂ in both, and no such range is 0.05 eV wide. Within that stretch it comes nearest at 2.56 eV, where ε is −3.7 + 24i across c and 4.6 + 22i along c."]}, "run_times": {"this_property": ["r²SCAN single point with independent-particle optics (4 atoms, 3,600 k-points, 1,800-point k-mesh for the optics, 61 bands, k·p interpolation between the k-points, spin-polarised): 2.0 min on 4 vCPUs (AMD EPYC)."]}}